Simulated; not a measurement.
{"formula": "Na2SrP4O12", "space_group": "P4/nbm", "property": "refractive index and optical absorption", "method": {"name": "r²SCAN by independent particles, moved to HSE06's gap, without excitons, local fields, phonons or spin–orbit coupling", "program": "dft", "known_error": "In our tests on 54 crystals with direct gaps over 1.2 eV, it missed the refractive index measured below the gap by 3% on average, while Abbe numbers were about a quarter too high, and absorption near the edge was often only half the measured."}, "notes": ["The onsets share the error of HSE06's gap. In our tests on 19 crystals other than halides to which it gave over 6 eV, HSE06 missed the measured gap, mostly an edge of absorption, by 0.65 eV on average, and was usually too narrow.", "The remaining notes are on the crystal's structure and ground state.", "The gap in r²SCAN is typically 20 to 30% too narrow, by our tests."], "values": {"refractive_index_at_long_wavelengths": 1.57, "electronic_permittivity": 2.47, "refractive_index_at_589_nm": 1.58, "refractive_index_at_589_nm_by_polarisation": {"across c": 1.58, "along c": 1.59}, "birefringence_at_long_wavelengths": 0.012, "birefringence_at_589_nm": 0.012, "abbe_number": 83, "onset_of_direct_absorption_at_1_per_μm_eV": 7.97, "onset_above_band_gap_eV": 0.52, "onset_of_direct_absorption_at_10_per_μm_eV": 9.33, "direct_absorption_at_589_nm_per_μm": 0, "efficiency_of_an_ideal_solar_cell_0.5_μm_thick_by_direct_absorption_percent": 0.0}, "structure": {"origin_choice": 2, "cell": {"a": 9.846, "c": 4.996}, "sites": [["Na", "4e", 0, 0, 0], ["Sr", "2a", 0.25, 0.25, 0], ["P", "8l", 0.5374, 0.25, 0.5], ["O", "8m", 0.1402, 0.8598, 0.3686], ["O", "16n", 0.0368, 0.1879, 0.272]], "relaxed_in": "r²SCAN", "starting_structure": "a measured one from the Crystallography Open Database"}, "ground_state": {"method": "r²SCAN", "program": "dft", "energy_above_hull_meV_per_atom": 0, "magnetic_order": "none"}, "notes_on_the_results": {"notes": ["Every transition is moved up by 1.15 eV, which makes the least direct gap 7.45 eV, as in HSE06. That is also its band gap.", "The transition across r²SCAN's least direct gap, at Γ, is forbidden or nearly so: its Kane energy 2|p|²/m is under 0.01 eV. The first transition at that point whose mean Kane energy is 1 eV or more lies 0.50 eV higher.", "Direct absorption that is under 1 per μm, but can still matter in a thick piece, begins at the least direct gap of 7.45 eV.", "The polarisations' onsets lie close together: their spread, from where one reaches 1 per μm to where all do, is 0.07 eV.", "Up to 14 eV, the mean ε₂, smoothed, has a peak of 3.9 at 11.0 eV."]}, "run_times": {"this_property": ["HSE06 single point with band energies (38 atoms, 12 k-points, bands at 3 k-points): 33 s on 16 vCPUs (AMD EPYC).", "r²SCAN single point with independent-particle optics, 2 runs (38 atoms, 32 k-points): 37 s (1 k-point for the optics, 85 empty bands) and 13 min (124 empty bands) on 4 vCPUs (AMD EPYC).", "Together these used 63 vCPU-minutes."]}}